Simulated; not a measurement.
{"formula": "CaO", "space_group": "Fm-3m", "property": "the electronic and static permittivities, Born charges and optical vibrations at Γ", "method": {"name": "the dielectric response, starting from the crystal as relaxed in PBE", "program": "our DFT code", "run_in": "PBE", "as_run": ["Our DFT code calculated the response to a field and the vibrations at Γ by perturbation theory in PBE, for the relaxed crystal."], "by_quantity": ["birefringence: PBE, of the electrons alone, at long wavelengths; in size", "refractive index: PBE, of the electrons alone, at long wavelengths"], "in_general": "Perturbation theory gives the electronic permittivity and, except in most magnets, the Born charges. Where it can't take the ground state's functional, another stands in. Harmonic vibrations give the ions' part. Against measurements, r²SCAN's electronic permittivity was typically 5% off (HSE06's 2%), at worst 31% high or 66% low, and the top frequency 3%. Across 120 crystals, r²SCAN's static permittivity was typically 4% off below 20, and 21% above. Our DFT code gives the electrons' response and force constants. A repeat uses VASP. Our own scripts take slopes where runs give only forces or Berry phases, impose symmetry and sum rules, find the modes, and apply Gonze and Lee's formulas."}, "notes": ["Our DFT code calculated the response to a field and the vibrations at Γ by perturbation theory in PBE, for the relaxed crystal."], "structure": {"cell": {"a": 4.831}, "sites": [["Ca", "4a", 0, 0, 0], ["O", "4b", 0.5, 0.5, 0.5]], "relaxed_in": "PBE", "starting_structure": "a measured one from the Crystallography Open Database"}, "values": {"electronic_permittivity": 3.79, "static_permittivity": 16.8, "refractive_index": 1.946, "birefringence": 0, "lowest_optical_vibration_at_Γ_in_cm⁻¹": 255, "highest_vibration_at_Γ_without_the_longitudinal_shift_in_cm⁻¹": 255, "highest_vibration_at_Γ_with_the_longitudinal_shift_in_cm⁻¹": 537}, "notes_on_the_results": {"notes": ["Electronic permittivity ε∞, with the ions held: 3.79. Well below the gap and above the vibrations, the mean gives a refractive index of 1.946.", "Born charges in e, as means over directions: Ca +2.35, O −2.35.", "Static permittivity, with the ions free and the cell held: 16.8. The ions' part comes from the vibration at 255 cm⁻¹, whose kinetic energy is 71% O and 29% Ca.", "Optical vibrations at Γ, without the longitudinal shift, in cm⁻¹: 255* (×3). Those marked * are infrared-active. With the field that a long polar wave brings, the highest frequency in any direction is 537 cm⁻¹."]}, "run_times": {"this_calculation": ["Our DFT code, PBE DFPT Γ-point phonons, permittivity and Born charges with their ground state (2 atoms, 7×7×7 k-mesh, 8×8×8 k-mesh for the field's response in a reduced basis): 5 s on 4 vCPUs (Intel Xeon)."]}}